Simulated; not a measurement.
{"formula": "Rb3YAc2O6", "space_group": "C2/m", "property": "orbital make-up of the electronic states", "method": {"name": "r²SCAN, with Löwdin's projections of the states", "program": "our DFT code", "known_error": "In our tests on 61 crystals, our DFT code and VASP agreed within 0.05 eV on a centre and 1 point on a share nine times in ten, but another choice of orbitals often changes a share by 10 to 60% of itself, and typically moves a centre by 0.1 eV, or by 0.3 for an early metal's d and 0.7 for a metal's p."}, "notes": ["Our DFT code projects the states on free atoms' orbitals, made orthogonal by Löwdin's method, and our own script averages over energy, so counts and shares are approximate.", "A shell's centre is the mean energy of the middle 80% of its filled states, over all its element's atoms, and its marks are the means around their 10% and 90% points. Its count includes its share of the bonds, so a formally empty shell has one too.", "What a shell has below the lowest energy that is counted, as in the 2s bands of N, O and F, is left out, so its count can be short.", "Energies are from the valence-band top, and states are counted down to −12 eV, or −17 for Rb 4p. A shell may have gaps between its marks, so its centre is a mean and needn't be a level. Weight in a distant band can pull a mark far out, and the centre too.", "The shares of the highest filled and the lowest empty state are means over any states that are degenerate with them. Those within 0.3 eV can differ, since a flatter band nearby can outweigh that state.", "The d shells of Y and Ac are wide enough to take in part of the neighbours' states, so their weight in the filled states can be too high.", "The f shell of Ac is empty in the free atom, so its count is mixed in from other states, and its weight in the filled states depends much on the projection.", "These states are calculated without spin–orbit coupling, which would split Rb 4p.", "The remaining notes are on the crystal's structure and ground state.", "The gap in r²SCAN is typically 20 to 30% too narrow, by our tests.", "With spin–orbit coupling a gap in r²SCAN is usually too narrow, so it needn't be nearer the real one than the gap without."], "caution": "Some of these results are doubtful; see the notes after them.", "values": {"filled_shells": {"Rb 4p": {"electrons_per_atom": 5.9, "centre_eV": -10.23, "lower_mark_eV": -10.7, "upper_mark_eV": -10.0}, "Y 4d": {"electrons_per_atom": 1.2, "centre_eV": -1.46, "lower_mark_eV": -2.9, "upper_mark_eV": -0.5}, "Ac 6d": {"electrons_per_atom": 1.2, "centre_eV": -1.56, "lower_mark_eV": -4.5, "upper_mark_eV": -0.7}, "Ac 5f": {"electrons_per_atom": 0.5, "centre_eV": -1.03, "lower_mark_eV": -6.0, "upper_mark_eV": -0.3}, "O 2p": {"electrons_per_atom": 5.0, "centre_eV": -1.03, "lower_mark_eV": -1.9, "upper_mark_eV": -0.2}}, "shares_within_0.3_eV_of_the_valence_band_top_percent": {"O 2p": 87, "Ac 5f": 2, "Ac 6d": 2, "Y 4d": 1, "the rest": 8}, "shares_within_0.3_eV_of_the_conduction_band_bottom_percent": {"Ac 6d": 36, "Y 4d": 7, "O 2p": 6, "Ac 5f": 1, "the rest": 51}, "shares_of_the_highest_filled_state_percent": {"O 2p": 87, "Ac 6d": 3, "Ac 5f": 2, "Y 4d": 1, "the rest": 8}, "shares_of_the_lowest_empty_state_percent": {"Ac 6d": 7, "O 2p": 6, "the rest": 87}}, "structure": {"cell": {"a": 6.478, "b": 11.225, "c": 6.904, "beta": 108.12}, "sites": [["Rb", "2a", 0, 0, 0], ["Rb", "4g", 0, 0.3386, 0], ["Y", "2d", 0, 0.5, 0.5], ["Ac", "4h", 0, 0.1669, 0.5], ["O", "4i", 0.2498, 0, 0.6825], ["O", "8j", 0.2159, 0.3448, 0.6828]], "relaxed_in": "r²SCAN", "starting_structure": "a calculated one from the Alexandria database"}, "ground_state": {"method": "r²SCAN", "program": "our DFT code", "energy_above_hull_meV_per_atom": 17, "magnetic_order": "none"}, "notes_on_the_results": {"notes": ["The highest energy at which Rb 4p holds most of the states is −9.85 eV, and the next band begins 7.40 eV above that.", "The rest of the states lies in shells that aren't named, such as most elements' outer s, or in no orbital, as between the atoms. At the conduction-band bottom it is so large that the named shells are a poor description. Most metals' empty p shells aren't projected on, so their neighbours' counts and shares take in part of that weight."]}, "run_times": {"this_property": ["Our DFT code, r²SCAN single point with density of states (12 atoms, 100 k-points, 1,089-point k-mesh for the density of states): 49 s on 16 vCPUs (Intel Xeon)."]}}